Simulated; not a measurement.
{"formula": "KNa(BH4)2", "space_group": "R-3m", "property": "spin–orbit splittings at the band edges", "method": {"name": "r²SCAN with spin–orbit coupling", "program": "dft", "known_error": "In our tests on 11 semiconductors with no atom heavier than tellurium, r²SCAN's split-off energies were typically 5% under the measured ones (in Carrier and Wei, arXiv:cond-mat/0403409), while its gaps are usually too narrow, and its spin splittings have had only one test against measurement (Sakano et al., arXiv:1205.3005)."}, "notes": ["The bands, and so the gap, were made self-consistent with spin–orbit coupling, with no atom moved.", "The crystal has an inversion, which with time reversal keeps every level twofold, so no band's spins are split.", "Coordinates of k are in the reciprocal axes of the conventional cell.", "The remaining notes are on the crystal's structure and ground state.", "The gap in r²SCAN is typically 20 to 30% too narrow, by our tests."], "caution": "The crystal's structure or ground state is in some doubt; see the notes after the results.", "structure": {"cell": {"a": 4.587, "c": 20.235}, "sites": [["K", "3a", 0, 0, 0], ["Na", "3b", 0, 0, 0.5], ["B", "6c", 0, 0, 0.2384], ["H", "6c", 0, 0, 0.1782], ["H", "18h", 0.1447, 0.8553, 0.2592]], "relaxed_in": "r²SCAN", "starting_structure": "a calculated one from the Materials Project"}, "values": {"r²SCAN_gap_without_the_coupling_eV": 6.84, "r²SCAN_gap_with_the_coupling_eV": 6.84, "valence_top_at": "near k = (0.06, 0.07, 0.03)", "conduction_bottom_at": "near k = (0, 0.5, 1)", "valence_spin_splitting_meV": 0, "valence_spin_splitting_coefficient_α_eV_Å": 0, "conduction_spin_splitting_meV": 0, "conduction_spin_splitting_coefficient_α_eV_Å": 0}, "ground_state": {"method": "r²SCAN", "program": "dft", "energy_above_hull_meV_per_atom": 1, "magnetic_order": "none"}, "notes_on_the_results": {"notes": ["Without the coupling, neither edge is a threefold level that lies clear of the other bands, so no split-off energy is given.", "The remaining notes are on the crystal's structure and ground state.", "Only estimates put some other structures of this formula higher, so one may still be lower. They rest on stored DFT results in the DFT code's r²SCAN+rVV10, shifted by a fit to the scale of the DFT code's r²SCAN. Only the shift depends on structures that a learned potential relaxed."]}, "run_times": {"this_property": ["r²SCAN+SOC single point with band energies (12 atoms, 108 k-points, with a search for the band edges over many further k-points): 3 s on 16 vCPUs (AMD EPYC)."]}}